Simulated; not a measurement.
{"material": "amorphous Al₄₇La₂₈Zr₁₉Hf₆ oxynitride with 39% N", "family": "amorphous high-κ oxides", "design": {"base": "Al", "second": "Zr", "second_percent": 19, "third": "Hf", "third_percent": 6, "fourth": "La", "fourth_percent": 28, "nitrogen": 39}, "nominal_atomic_percent": {"Al": 19.92, "Hf": 2.54, "La": 11.87, "N": 22.47, "O": 35.15, "Zr": 8.05}, "method": "One cell of this glass, which learned potentials quenched from the melt and DFT then relaxed. One cell's values scatter about the glass's. Springs kept the hot anions from pairing. So fast a quench leaves more disorder than a real glass has, and the composition may really crystallise or unmix. VASP then calculated the cells in r²SCAN+rVV10 at one k-point, without spin. A cell counts as relaxed if no force is over 0.15 eV/Å. A learned potential proposes how the ions follow a strain or a field, and directions in which it slides are pinned. That can leave one cell's modulus a fifth too high. The moduli are Voigt's averages, an upper bound. Neighbours are counted within 1.32 times the cation's usual distance to its three nearest anions, and their means are over the cations. The mean bond length averages each kind of bond's median. The formation energy is from the elements' crystals and molecules, whose runs had their own cutoff and k-meshes, with no correction. The electrons' responses are plain r²SCAN's. The spectrum is of independent electrons on a finer mesh, with the empty bands raised by HSE06's shift. Tauc's line is fitted where α is 30,000 to 200,000 per cm, and no gap is given where it ends well below the cells' lowest transitions. The index is at 633 nm, from ε∞ in a finite field, with that spectrum's dispersion.", "check_against_measurements": {"summary": "Against measurements on dense films and bulk glasses of oxides and oxynitrides, this method's mean error, and its root-mean-square error in a change, were: density 1% low and 5% (45 cases); Young's modulus 18% low and 21% (29 cases); index 1% high and 3% (34 cases); dielectric constant κ 3% low and 37% (76 cases); Tauc gap 13% low and 23% (31 cases, and 1 with no value). Over amorphous materials of all sorts, they were 1% high and 2% for 50 bond lengths, and 1% high and 13% for 53 coordination numbers. No formation energy or thermal conductivity was compared.", "properties": {"density": {"bar": "met", "least_change_taken_as_resolved": "12%"}, "Young's modulus": {"bar": "missed, with an error in a change of 21% (23% among films), against a bar of 11% and 64% for predicting no change", "least_change_taken_as_resolved": "26%"}, "refractive index": {"bar": "missed, with an error in a change of 4.1% among films, against a bar of 3.5% and 19% for predicting no change", "least_change_taken_as_resolved": "7%"}, "dielectric constant κ": {"bar": "missed, with an error in a change of 37% (45% among films), against a bar of 15% and 90% for predicting no change", "least_change_taken_as_resolved": "57%"}, "Tauc gap": {"bar": "missed, with an error in a change of 23%, against a bar of 9% and 39% for predicting no change", "least_change_taken_as_resolved": "26%"}, "mean bond length": {"bar": "missed, with an error in a change of 2.7% among films, against a bar of 2% and 22% for predicting no change", "least_change_taken_as_resolved": "4%"}, "mean coordination number": {"bar": "missed, with an error in a change of 13% (15% among films), against a bar of 10% and 69% for predicting no change", "least_change_taken_as_resolved": "17%"}}}, "atoms_in_the_cell": {"Al": 20, "Hf": 2, "La": 12, "N": 22, "O": 35, "Zr": 8}, "density_g_per_cm3": 4.957, "youngs_modulus_gpa": 109.916, "mean_coordination": 5.024, "mean_bond_length_angstrom": 2.145, "formation_energy_ev_per_atom": -2.65, "static_dielectric_constant": 17.77, "refractive_index": 2.141, "tauc_gap_ev": 3.892, "bulk_modulus_gpa": 97.924, "shear_modulus_gpa": 41.859, "electronic_dielectric_constant": 4.377, "hse06_gap_between_levels_at_gamma_ev": 3.516, "failures": [], "structure_from_the_learned_potential": {"cubic_cell_side_angstrom": 11.183, "positions_angstrom": {"Al": [[2.919, 3.801, 2.289], [8.755, 5.45, 3.424], [2.279, 1.085, 10.448], [10.352, 0.875, 10.674], [4.622, 1.629, 0.437], [4.672, 5.226, 4.372], [8.554, 7.51, 9.02], [4.543, 0.794, 8.626], [2.202, 5.377, 6.515], [10.606, 6.349, 9.81], [10.715, 10.104, 6.134], [8.781, 10.532, 8.407], [1.915, 10.885, 4.597], [1.456, 7.939, 5.068], [3.144, 0.577, 2.195], [0.793, 5.185, 3.637], [0.127, 9.358, 8.993], [2.931, 6.953, 2.415], [6.015, 3.774, 1.886], [1.424, 0.836, 7.437]], "Hf": [[4.653, 9.361, 10.933], [6.029, 8.845, 8.102]], "La": [[3.288, 5.99, 10.45], [6.618, 0.034, 2.708], [8.603, 9.381, 0.218], [4.273, 2.161, 5.168], [0.277, 2.59, 5.231], [10.464, 7.912, 2.771], [10.183, 6.217, 6.689], [2.825, 9.013, 7.789], [8.007, 8.818, 5.15], [6.232, 7.231, 1.972], [9.151, 4.368, 0.411], [10.514, 0.454, 2.634]], "N": [[8.975, 10.492, 6.572], [6.718, 1.471, 4.697], [1.534, 3.54, 3.382], [1.718, 10.791, 2.676], [2.695, 9.3, 5.168], [7.763, 9.188, 9.159], [10.443, 7.771, 8.647], [3.554, 0.041, 0.348], [4.856, 10.243, 8.964], [2.279, 1.131, 5.784], [0.749, 10.249, 7.495], [4.438, 6.863, 3.574], [0.214, 2.278, 7.747], [7.624, 4.276, 2.609], [7.705, 6.879, 7.479], [6.298, 9.347, 0.871], [10.305, 2.653, 10.326], [3.256, 8.186, 0.998], [5.576, 4.775, 0.376], [1.416, 6.965, 3.496], [4.959, 7.563, 6.632], [8.979, 6.668, 10.728]], "O": [[10.249, 4.869, 8.587], [10.996, 9.146, 1.0], [6.17, 9.082, 3.729], [0.827, 0.423, 11.17], [0.704, 4.986, 5.52], [5.371, 1.478, 7.238], [8.393, 2.636, 6.535], [0.104, 11.101, 4.812], [6.065, 2.045, 1.328], [0.746, 5.489, 10.547], [4.62, 3.935, 3.114], [2.28, 2.828, 10.368], [6.19, 4.79, 5.24], [5.135, 4.966, 8.553], [7.894, 3.78, 9.621], [1.799, 7.098, 6.591], [2.717, 0.758, 8.719], [10.39, 5.452, 2.722], [9.037, 4.913, 5.059], [3.581, 4.739, 5.659], [4.726, 7.744, 9.615], [8.158, 1.007, 8.586], [9.169, 0.434, 0.726], [6.28, 9.979, 6.392], [3.342, 2.257, 1.536], [2.879, 5.396, 1.507], [9.535, 2.21, 3.826], [10.837, 8.423, 5.285], [4.376, 0.453, 3.417], [8.915, 9.927, 3.136], [2.147, 4.894, 8.192], [1.645, 9.102, 9.904], [4.974, 1.959, 9.937], [8.244, 7.119, 3.3], [10.116, 10.58, 9.61]], "Zr": [[5.964, 3.795, 9.878], [1.721, 9.677, 0.796], [4.591, 8.532, 4.857], [7.222, 0.804, 6.542], [0.897, 3.697, 9.266], [7.926, 3.137, 4.56], [6.021, 5.856, 6.984], [9.317, 2.745, 8.452]]}}, "structure_relaxed_by_dft": {"cubic_cell_side_angstrom": 11.171, "positions_angstrom": {"Al": [[2.916, 3.791, 2.277], [8.736, 5.455, 3.407], [2.294, 1.106, 10.439], [10.352, 0.873, 10.664], [4.632, 1.621, 0.439], [4.662, 5.202, 4.364], [8.548, 7.508, 9.019], [4.541, 0.787, 8.614], [2.195, 5.369, 6.518], [10.6, 6.35, 9.8], [10.705, 10.101, 6.126], [8.771, 10.529, 8.408], [1.917, 10.881, 4.588], [1.448, 7.929, 5.067], [3.133, 0.58, 2.192], [0.792, 5.17, 3.637], [0.126, 9.354, 8.975], [2.919, 6.936, 2.392], [6.004, 3.761, 1.878], [1.427, 0.845, 7.436]], "Hf": [[4.641, 9.333, 10.914], [6.043, 8.811, 8.1]], "La": [[3.296, 5.937, 10.405], [6.607, 11.167, 2.692], [8.592, 9.364, 0.224], [4.273, 2.151, 5.162], [0.288, 2.572, 5.219], [10.469, 7.892, 2.761], [10.173, 6.22, 6.681], [2.825, 9.013, 7.785], [8.001, 8.798, 5.143], [6.217, 7.198, 1.959], [9.173, 4.37, 0.429], [10.484, 0.432, 2.626]], "N": [[8.971, 10.485, 6.57], [6.73, 1.454, 4.687], [1.534, 3.529, 3.378], [1.701, 10.784, 2.676], [2.681, 9.292, 5.157], [7.769, 9.189, 9.164], [10.425, 7.768, 8.631], [3.562, 0.038, 0.349], [4.827, 10.212, 8.938], [2.279, 1.134, 5.779], [0.755, 10.248, 7.48], [4.417, 6.841, 3.569], [0.219, 2.291, 7.74], [7.602, 4.294, 2.594], [7.65, 6.9, 7.495], [6.281, 9.322, 0.882], [10.306, 2.653, 10.322], [3.255, 8.178, 0.994], [5.54, 4.747, 0.363], [1.415, 6.95, 3.497], [4.937, 7.564, 6.614], [8.976, 6.678, 10.729]], "O": [[10.24, 4.878, 8.58], [10.983, 9.164, 1.017], [6.166, 9.059, 3.744], [0.842, 0.433, 11.148], [0.702, 4.976, 5.525], [5.358, 1.483, 7.228], [8.406, 2.655, 6.527], [0.106, 11.103, 4.81], [6.07, 2.032, 1.336], [0.736, 5.477, 10.547], [4.617, 3.922, 3.103], [2.305, 2.85, 10.35], [6.175, 4.767, 5.237], [5.108, 4.956, 8.555], [7.896, 3.791, 9.61], [1.786, 7.089, 6.583], [2.72, 0.763, 8.711], [10.378, 5.439, 2.726], [8.996, 4.966, 5.057], [3.578, 4.735, 5.664], [4.732, 7.721, 9.599], [8.142, 1.013, 8.581], [9.153, 0.434, 0.716], [6.294, 9.983, 6.429], [3.347, 2.251, 1.527], [2.877, 5.382, 1.495], [9.528, 2.238, 3.788], [10.814, 8.413, 5.277], [4.358, 0.441, 3.42], [8.885, 9.909, 3.124], [2.157, 4.907, 8.199], [1.635, 9.09, 9.896], [4.992, 1.929, 9.928], [8.24, 7.125, 3.261], [10.116, 10.582, 9.592]], "Zr": [[5.961, 3.774, 9.858], [1.724, 9.671, 0.787], [4.562, 8.511, 4.837], [7.218, 0.796, 6.545], [0.889, 3.692, 9.267], [7.924, 3.136, 4.557], [5.988, 5.844, 6.974], [9.303, 2.748, 8.449]]}}, "run_times": ["melt and quench on the learned potential PET-MAD-S 1.6 (with VASP's single points, to correct its pressure), 6 runs (97 to 99 atoms): 6,100 to 9,700 s each on 4 vCPUs (AMD EPYC).", "r²SCAN+rVV10 relaxation in VASP, 6 runs (97 to 99 atoms): 439 to 1,741 s each on 16 vCPUs (AMD EPYC, Intel Xeon).", "r²SCAN response to a field in VASP, 4 runs (97 to 99 atoms): 1,898 to 3,026 s each on 16 vCPUs (AMD EPYC, Intel Xeon).", "r²SCAN+rVV10 force constants in VASP, 4 runs (97 to 99 atoms): 547 to 965 s each on 16 vCPUs (AMD EPYC, Intel Xeon).", "r²SCAN+rVV10 elastic constants in VASP, 6 runs (97 to 99 atoms): 1,087 to 2,266 s each on 16 vCPUs (AMD EPYC, Intel Xeon).", "HSE06 levels in VASP, 4 runs (97 to 99 atoms): 267 to 343 s each on 16 vCPUs (AMD EPYC, Intel Xeon).", "r²SCAN optical spectrum in VASP, 4 runs (97 to 99 atoms): 847 to 1,035 s each on 16 vCPUs (AMD EPYC, Intel Xeon)."]}